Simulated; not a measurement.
{"formula": "SrMg2P2", "space_group": "P-3m1", "property": "band gap", "method": {"name": "HSE06, without phonons or spin–orbit coupling, but for the values that name the coupling", "program": "dft", "known_error": "In our tests on 150 semiconductors to which it gave 1 to 4 eV, HSE06 missed the measured gap by 0.3 eV on average, and was up to about 1 eV too narrow in ionic ones."}, "notes": ["HSE06's band edges were sought on its k-mesh, at points where the ground state's bands lie at or near their edges, and where its own levels pointed to a narrower gap. So a place that symmetry doesn't fix is usually taken from those bands, and is only rough.", "Coordinates of k are in the reciprocal axes of the conventional cell."], "values": {"band_gap_eV": 2.11, "gap_type": "indirect", "valence_top_at": "Γ", "conduction_bottom_at": "M", "least_direct_gap_eV": 2.99, "least_direct_gap_at": "near k = (0, 0.47, 0.28)", "band_gap_with_spin_orbit_eV": 2.09}, "structure": {"cell": {"a": 4.298, "c": 7.257}, "sites": [["Sr", "1a", 0, 0, 0], ["Mg", "2d", "1/3", "2/3", 0.3713], ["P", "2d", "1/3", "2/3", 0.7344]], "relaxed_in": "r²SCAN", "starting_structure": "a calculated one, made by putting other elements into a structure from the Materials Project or the Crystallography Open Database and relaxing it with the learned potential PET-OMat"}, "ground_state": {"method": "r²SCAN", "program": "dft", "energy_above_hull_meV_per_atom": 0, "band_gap_eV": 1.81, "magnetic_order": "none"}, "notes_on_the_results": {"notes": ["The gap with spin–orbit coupling is HSE06's, less the 0.02 eV that the coupling takes from the gap in r²SCAN on this structure."]}, "run_times": {"this_property": ["HSE06 single point with band energies (5 atoms, 108 k-points, bands at 3 k-points): 13 s on 16 vCPUs (AMD EPYC).", "r²SCAN+SOC single point with band energies (5 atoms, 108 k-points, with a search for the band edges over many further k-points): 5 s on 16 vCPUs (AMD EPYC).", "Together these used 4.8 vCPU-minutes.", "Of these, the runs added for a study of the band edges with spin–orbit coupling (methods run: r²SCAN+SOC) used 80 vCPU-seconds.", "A calculation may also rest on runs that weren't added for it."]}}